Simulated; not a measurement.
{"formula": "BSeF", "space_group": "C2/m", "property": "orbital make-up of the electronic states", "method": {"name": "r²SCAN+rVV10, with Löwdin's projections of the states", "program": "our DFT code", "known_error": "In our tests on 61 crystals, our DFT code and VASP agreed within 0.05 eV on a centre and 1 point on a share nine times in ten, but another choice of orbitals often changes a share by 10 to 60% of itself, and typically moves a centre by 0.1 eV, or by 0.3 for an early metal's d and 0.7 for a metal's p."}, "notes": ["Our DFT code projects the states on free atoms' orbitals, made orthogonal by Löwdin's method, and our own script averages over energy, so counts and shares are approximate.", "A shell's centre is the mean energy of the middle 80% of its filled states, over all its element's atoms, and its marks are the means around their 10% and 90% points. Its count includes its share of the bonds, so a formally empty shell has one too.", "What a shell has below the lowest energy that is counted, as in the 2s bands of N, O and F, is left out, so its count can be short.", "Energies are from the valence-band top, and states are counted down to −12 eV. A shell may have gaps between its marks, so its centre is a mean and needn't be a level. Weight in a distant band can pull a mark far out, and the centre too.", "The shares of the highest filled and the lowest empty state are means over any states that are degenerate with them. Those within 0.3 eV can differ, since a flatter band nearby can outweigh that state.", "These states are calculated without spin–orbit coupling, which would split Se 4p.", "The remaining notes are on the crystal's structure and ground state.", "The gap in r²SCAN+rVV10 is typically 20 to 30% too narrow, by our tests."], "caution": "Some of these results are doubtful; see the notes after them.", "values": {"filled_shells": {"B 2p": {"electrons_per_atom": 1.4, "centre_eV": -4.68, "lower_mark_eV": -7.0, "upper_mark_eV": -1.4}, "Se 4p": {"electrons_per_atom": 4.0, "centre_eV": -2.81, "lower_mark_eV": -6.4, "upper_mark_eV": -0.7}, "F 2p": {"electrons_per_atom": 5.4, "centre_eV": -6.27, "lower_mark_eV": -8.5, "upper_mark_eV": -3.4}}, "shares_within_0.3_eV_of_the_valence_band_top_percent": {"Se 4p": 74, "B 2p": 19, "F 2p": 6, "the rest": 1}, "shares_within_0.3_eV_of_the_conduction_band_bottom_percent": {"B 2p": 29, "Se 4p": 22, "the rest": 49}, "shares_of_the_highest_filled_state_percent": {"Se 4p": 73, "B 2p": 19, "F 2p": 7, "the rest": 1}, "shares_of_the_lowest_empty_state_percent": {"B 2p": 32, "Se 4p": 18, "the rest": 50}}, "structure": {"cell": {"a": 11.81, "b": 3.273, "c": 5.052, "beta": 90.97}, "sites": [["B", "4i", 0.1597, 0, 0.4457], ["Se", "4i", 0.3286, 0, 0.2943], ["F", "4i", 0.074, 0, 0.2697]], "relaxed_in": "r²SCAN+rVV10", "starting_structure": "a calculated one from the Alexandria database"}, "ground_state": {"method": "r²SCAN+rVV10", "program": "our DFT code", "energy_above_hull_meV_per_atom": 88, "magnetic_order": "none"}, "notes_on_the_results": {"notes": ["The rest of the states lies in shells that aren't named, such as most elements' outer s, or in no orbital, as between the atoms. At the conduction-band bottom it is so large that the named shells are a poor description.", "The remaining notes are on the crystal's structure and ground state.", "The crystal's relaxation began in space group P-1 with 6 atoms in the primitive cell, and ended within 0.03 Å of the higher symmetry of space group C2/m."]}, "run_times": {"this_property": ["Our DFT code, r²SCAN+rVV10 single point with density of states (6 atoms, 200 k-points, 1,980-point k-mesh for the density of states): 30 s on 16 vCPUs (Intel Xeon)."]}}